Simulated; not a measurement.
{"formula": "Cu2InAlTe4", "space_group": "I-4", "property": "electric field gradients and quadrupole couplings", "method": {"name": "r²SCAN+rVV10", "program": "dft", "known_error": "In our tests on 74 crystals, 83 quadrupole couplings of various elements lay typically 10% from the measured ones, and within 25% four times in five, though small ones can be far off."}, "notes": ["The gradients are for atoms at rest. Vzz is the tensor's principal value of largest size. A coupling is the size of eQVzz/h, for the isotope's tabulated quadrupole moment Q (Stone, IAEA, INDC(NDS)-0833, 2021). A site's number counts its element's sites in the structure's order.", "Spin–orbit coupling is left out, which can move the gradients at and beside In and Te. In our tests it moved some heavy elements' by next to nothing, and Bi's in Bi₂Se₃ by over half.", "The remaining notes are on the crystal's structure and ground state.", "r²SCAN+rVV10 puts Cu's and Ag's filled d levels too high, so such a compound's gap is typically 0.6 to 1.1 eV too narrow, and can close.", "With spin–orbit coupling a gap in r²SCAN+rVV10 is usually too narrow, so it needn't be nearer the real one than the gap without."], "structure": {"cell": {"a": 6.106, "c": 12.182}, "sites": [["Cu", "2a", 0, 0, 0], ["Cu", "2c", 0, 0.5, 0.25], ["In", "2b", 0, 0, 0.5], ["Al", "2d", 0, 0.5, 0.75], ["Te", "8g", 0.2286, 0.2372, 0.1304]], "relaxed_in": "r²SCAN+rVV10", "starting_structure": "a calculated one, made by putting other elements into a structure from the Materials Project or the Crystallography Open Database and relaxing it with the learned potential PET-OMat"}, "values": {"sites": {"Cu1": {"Vzz_1e21_V_per_m2": -0.19, "asymmetry": 0.0, "Vzz_axis": "along c", "isotope": "63Cu", "quadrupole_coupling_size_MHz": 1.01, "highest_NQR_line_MHz": 0.506}, "Cu2": {"Vzz_1e21_V_per_m2": 0.73, "asymmetry": 0.0, "Vzz_axis": "along c", "isotope": "63Cu", "quadrupole_coupling_size_MHz": 3.88, "highest_NQR_line_MHz": 1.94}, "In": {"Vzz_1e21_V_per_m2": -0.54, "asymmetry": 0.0, "isotope": "115In", "quadrupole_coupling_size_MHz": 10.1, "highest_NQR_line_MHz": 1.69}, "Al": {"Vzz_1e21_V_per_m2": 0.24, "asymmetry": 0.0, "isotope": "27Al", "quadrupole_coupling_size_MHz": 0.836, "highest_NQR_line_MHz": 0.251}, "Te": {"Vzz_1e21_V_per_m2": -21.7, "asymmetry": 0.75}}}, "ground_state": {"method": "r²SCAN+rVV10", "program": "dft", "energy_above_hull_meV_per_atom": 3, "magnetic_order": "none"}, "notes_on_the_results": {"notes": ["By Löwdin's projections, Cu1's d orbitals hold 9.85 electrons, and dxy + dx²−y² − (dxz + dyz)/2 − dz² is +0.01, with z along the axis of Vzz; Cu2's d orbitals hold 9.85 electrons, and dxy + dx²−y² − (dxz + dyz)/2 − dz² is 0.00, with z along the axis of Vzz. These counts move charge from anions to cations, so they compare only between sites with like neighbours, and to about 0.03 electron. A positive imbalance makes Vzz more positive, but uneven p orbitals, which aren't counted, often outweigh it."]}, "run_times": {"this_property": ["r²SCAN+rVV10 single point with electric field gradients (8 atoms, 200 k-points): 52 s on 4 vCPUs (Intel Xeon).", "r²SCAN+rVV10 single point (8 atoms, 200 k-points): 65 s on 4 vCPUs (Intel Xeon).", "Together these used 7.8 vCPU-minutes."]}}